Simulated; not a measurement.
{"subject": "Diffusion of one Cr adatom on Pd(100)", "series": ["Adatoms on Pd(100), in which the adatom changes", "Cr adatoms on metals' fcc (100) faces, in which the substrate's metal changes"], "substrate": "The cell has Pd₈₀ and one adatom, in 10.96 × 10.96 Å at 90°, and is 23.2 Å high. It was cut from the fcc crystal (a = 3.875 Å in PBEsol), with close-packed rows along x, and its lowest 32 atoms are held. The clean slab was relaxed in each semilocal method, also from one random shake, which found nothing lower by over 0.02 eV. No other reconstruction was tried, whatever the real face does.", "method": {"PBEsol": "Plane-wave PAW in the DFT code, with a cutoff of 420 eV (the middle of a smooth one), 3 × 3 k-points centred on Γ, Gaussian smearing of 0.15 eV extrapolated to zero, and a dipole correction. Spin is collinear, with a free moment. Each site and saddle is converged to 0.03 eV/Å on DFT's own forces, and each saddle's DFT curvature along its path is negative or nearly zero, unless a doubt says otherwise. Forces had an SCF tolerance of 1e-6 eV an atom, which is looser than the default. Each energy had the default, and the program's search for lower electronic states. In a magnetic slab that search keeps the order of the slab's moments.", "r²SCAN+rVV10": "Converged in the same way at its own lattice constant (+0.4%), with a cutoff of 510 eV. Its points began at PBEsol's, and it had no search of its own for other sites or paths.", "RPBE": "Converged in the same way at its own lattice constant (+2.7%), with a cutoff of 420 eV. Its points began at PBEsol's, and it had no search of its own for other sites or paths.", "search": "The learned potential PET-OMat-S v1.0.0, corrected to this case's 29 PBEsol points, proposed the structures. From 5 unlike places it found 1 site and traced 1 path between sites, and 2 exchanges with one surface atom, of which DFT followed the lowest if it came within about 0.6 eV of the hops. Every energy here is DFT's, but which sites a saddle joins, and the stability of each point in other directions, rest on that corrected potential.", "left_out": "The energies have no zero-point or thermal part, and no spin–orbit coupling. The cell is neutral, and the surface has no defects but those named."}, "known_errors": ["Against 87 measured barriers on flat faces, mostly of metals, r²SCAN+rVV10's median error is 26% (0.08 eV), more often too high than too low, which misses our mark of 20%. Between cases that share an adatom or a substrate and differ by over 0.1 eV, it has the right order in 169 of 186 pairs, with a mean error of 47% of the mean difference. The measurements have errors too, and those of different laboratories sometimes differ severalfold. On the 67 that all three have, the median errors are 25% in r²SCAN+rVV10, 26% in PBEsol and 19% in RPBE.", "Against 26 measured adsorption energies of metal atoms, nearly all on metals, r²SCAN+rVV10's median error is 26% (0.53 eV; always guessing the measured median gives 15%), and it binds too strongly in 21. That misses our mark of 10%.", "A harder search from other starts, begun on another potential, was made for 24 random cases of this sort. It changed none of 31 barriers by over 0.03 eV, and 2 more had a value in only one of the searches. Rearranged structures are only met by chance, and it met one over 0.1 eV below the usual search's lowest in 1 of those cases. In one its lowest site was 1.6 eV (20%) higher.", "In 15 random cases on flat metals, two more layers with a finer k-mesh and more vacuum changed barriers by a mean of 0.01 eV (2% of their mean size) and at most 0.03 eV, and adsorption energies by a mean of 0.04 eV (1% or less of their mean size) and at most 0.14 eV. In 1 case the larger cell gave no barrier. In one more the two cells' lowest sites were unlike structures, 2.8 eV apart.", "In 11 random cases on flat metals, a wider cell changed barriers by a mean of 0.01 eV (3% of their mean size) and at most 0.07 eV, and adsorption energies by a mean of 0.04 eV (1% of their mean size) and at most 0.11 eV. In one more the two cells' lowest sites were unlike structures, 1.1 eV apart."], "meanings": "An adsorption energy is from the clean slab and the free atom, and is negative where the atom binds. A barrier for hopping is the highest saddle on the lowest route that was found from the adatom's lowest site to a copy of it, less that site's energy. A structure counts as rearranged, and not as a site, if an atom of the slab has left its place, or if the adatom lies over 2 Å below where it would touch the slab from above (by covalent radii). In an exchange the adatom takes a surface atom's place, and that atom becomes the adatom. Its barrier also counts from the lowest site.", "doubts": ["Some of these results are doubtful; see the notes after them."], "energies_eV": {"barrier for hopping, in the easiest direction": {"PBEsol": 0.884, "r²SCAN+rVV10": 0.688, "RPBE": 0.713}, "barrier for exchange with a surface atom": {"PBEsol": 0.368, "r²SCAN+rVV10": 0.663, "RPBE": 0.34}, "adsorption energy": {"PBEsol": -3.975, "r²SCAN+rVV10": -3.505, "RPBE": -3.052}}, "agreement_between_methods": ["The barrier for hopping spans 0.196 eV among these 3 methods, or 26% of their mean size.", "The adsorption energy spans 0.923 eV among these 3 methods, or 26% of their mean size.", "Of the easiest hop and exchange, exchange is lower in PBEsol, r²SCAN+rVV10 and RPBE.", "They agree on the sign of each energy that more than one of them gives."], "rates_per_second": {"about": "At 25, 100, 250 and 400 °C, for crossing one copy of that saddle from the site that its barrier counts from, by transition-state theory with no tunnelling or recrossing. Every method takes PBEsol's prefactors, which treat the adatom alone, on a held slab, as a quantum harmonic oscillator. The prefactors haven't been checked against measurements, and an error of 0.1 eV in a barrier changes a rate 49-fold at 25 °C and 5.6-fold at 400 °C.", "hopping, in the easiest direction": {"prefactor": "4.5e12, 4.4e12, 4.4e12, 4.4e12 (from vibrations of 4.5, 5.0 and 5.1 THz at the site, and 4.8 and 5.4 THz across the saddle)", "PBEsol": "5.1e-3, 5.1e0, 1.3e4, 1.1e6", "r²SCAN+rVV10": "1.0e1, 2.3e3, 1.0e6, 3.1e7", "RPBE": "4.0e0, 1.0e3, 6.0e5, 2.0e7", "fastest_over_slowest": "2.1e3, 4.4e2, 77, 29"}, "exchange with a surface atom": {"prefactor": "4.5e12, 4.4e12, 4.4e12, 4.4e12 (assumed to be that for hopping in the easiest direction, so these rates may be tenfold off or more)", "PBEsol": "2.7e6, 4.8e7, 1.3e9, 7.7e9", "r²SCAN+rVV10": "2.8e1, 4.9e3, 1.8e6, 4.8e7", "RPBE": "8.0e6, 1.1e8, 2.3e9, 1.3e10", "fastest_over_slowest": "2.9e5, 2.3e4, 1.3e3, 2.6e2"}}, "routes_in_PBEsol": {"barrier for hopping, in the easiest direction": "Routes of this height span the whole plane. On the corrected potential one of them has 1 move, of 2.7 Å, and advances by (0.0, 2.7) Å.", "barrier for exchange with a surface atom": "On the corrected potential the Pd atom that is pushed out ends 3.6 Å from where the adatom was."}, "sites_and_saddles_in_PBEsol": {"lowest site": {"place": "a fourfold hollow", "nearest_neighbours_A": "4 Pd at 2.41", "height_over_the_clean_slab's_outermost_atom_A": 1.4, "most_displaced_atom_of_the_slab": "Pd, by 0.09 Å", "adatom's_Bader_charge_e": 0.8, "adatom's_Hirshfeld_moment_muB": 3.2, "cell's_moment_muB": 0.76, "change_in_the_work_function_eV": -0.36, "atoms_around_the_adatom_A": "Cr 0.00 0.00 0.00; Pd 1.42 1.42 -1.34; Pd 1.42 -1.42 -1.34; Pd -1.42 -1.42 -1.34; Pd -1.42 1.42 -1.34; Pd 0.00 0.00 -3.25"}, "saddle of the hop": {"energy_over_the_lowest_site_eV": 0.884, "place": "a bridge", "nearest_neighbours_A": "2 Pd at 2.34", "height_over_the_clean_slab's_outermost_atom_A": 1.73, "most_displaced_atom_of_the_slab": "Pd, by 0.15 Å", "adatom's_Bader_charge_e": 0.71, "adatom's_Hirshfeld_moment_muB": 3.91, "cell's_moment_muB": 1.57, "change_in_the_work_function_eV": -0.56, "adatom's_rough_share_of_the_motion_along_the_path": 0.95, "atoms_around_the_adatom_A": "Cr 0.00 0.00 0.00; Pd -1.52 0.00 -1.78; Pd 1.52 0.00 -1.78; Pd -1.37 -2.72 -1.68; Pd 1.37 -2.72 -1.68; Pd -1.37 2.72 -1.68; Pd 1.37 2.72 -1.68; Pd 0.00 -1.37 -3.61; Pd 0.00 1.37 -3.61"}, "saddle of the exchange": {"energy_over_the_lowest_site_eV": 0.368, "nearest_neighbours_A": "1 Pd at 2.21, 2 Pd at 2.27, 1 Pd at 2.33, 1 Pd at 2.46", "height_over_the_clean_slab's_outermost_atom_A": 0.35, "most_displaced_atom_of_the_slab": "Pd, by 0.99 Å, with its neighbours 1 Cr at 2.21, 2 Pd at 2.52 Å", "adatom's_Bader_charge_e": 0.88, "adatom's_Hirshfeld_moment_muB": -1.83, "cell's_moment_muB": 0.64, "change_in_the_work_function_eV": -0.03, "adatom's_rough_share_of_the_motion_along_the_path": 0.35, "atoms_around_the_adatom_A": "Cr 0.00 0.00 0.00; Pd -1.55 -1.55 0.27; Pd -1.19 1.93 -0.20; Pd 1.93 -1.19 -0.20; Pd 0.37 0.37 -2.27; Pd 1.73 1.73 -0.25; Pd -2.33 0.35 -2.12; Pd 0.35 -2.33 -2.12; Pd 0.35 3.08 -2.24; Pd 3.08 0.35 -2.24; Pd -2.36 -2.36 -2.20; Pd -3.92 -0.95 -0.33; Pd -0.94 -3.92 -0.33"}, "end of the exchange": {"nearest_neighbours_A": "1 Pd at 2.41, 1 Pd at 2.55, 1 Pd at 2.56, 2 Pd at 2.58, 2 Pd at 2.64, 2 Pd at 2.83", "height_over_the_clean_slab's_outermost_atom_A": -0.18, "most_displaced_atom_of_the_slab": "Pd, by 2.26 Å, with its neighbours 1 Cr at 2.41, 2 Pd at 2.59, 1 Pd at 2.71 Å", "place": "in the place of the atom that it pushed out", "adatom's_Bader_charge_e": 0.94, "adatom's_Hirshfeld_moment_muB": -2.56, "cell's_moment_muB": 0.59, "change_in_the_work_function_eV": -0.2, "atoms_around_the_adatom_A": "Cr 0.00 0.00 0.00; Pd -1.17 -1.16 1.76; Pd 1.34 1.34 -1.71; Pd -1.38 -1.38 -1.67; Pd 1.35 -1.39 -1.71; Pd -1.39 1.35 -1.71; Pd 2.63 -0.02 0.21; Pd -0.02 2.63 0.21; Pd 0.05 -2.82 0.19; Pd -2.82 0.06 0.19; Pd -0.03 -0.03 -3.65; Pd 2.73 2.73 0.20; Pd -2.75 -2.75 0.24; Pd 2.75 -2.77 0.20; Pd -2.77 2.75 0.20"}}, "clean_surface": {"work_function_eV": {"PBEsol": 5.24, "r²SCAN+rVV10": 5.14, "RPBE": 4.89}, "top_layer's_d_band_centre_from_the_Fermi_level_eV": {"PBEsol": {"Pd": -1.73}}, "largest_Hirshfeld_moment_of_an_atom_muB": {"PBEsol": 0.0, "r²SCAN+rVV10": 0.47, "RPBE": 0.32}}, "free_atom": {"moment_muB": {"PBEsol": 6.0, "r²SCAN+rVV10": 6.0, "RPBE": 6.0}}, "notes_on_the_results": {"doubts": ["The clean slab is magnetic in r²SCAN+rVV10 (up to 0.47 μB on an atom) and RPBE (up to 0.32 μB on an atom), but not in PBEsol. That magnetism may be an error of the functional, which its values then carry."]}, "run_times": ["r²SCAN+rVV10 relaxation of a bulk metal in the DFT code (1 atoms): 9 s on 8 vCPUs (AMD EPYC).", "r²SCAN+rVV10 relaxation of a clean slab (80 atoms): 1,175 s on 16 vCPUs (AMD EPYC).", "PBEsol relaxation of a bulk metal in the DFT code (1 atoms): 7 s on 8 vCPUs (AMD EPYC).", "PBEsol relaxation of a clean slab, 2 runs (80 atoms): 53 to 284 s each on 16 vCPUs (AMD EPYC).", "search for sites and paths on the learned potential PET-OMat-S v1.0.0 (81 atoms): 88 s on 8 vCPUs (Intel Xeon).", "PBEsol single points that steer the search in the DFT code, 5 runs (81 atoms): 16 to 28 s each on one H100.", "search for sites and paths on the learned potential PET-OMat-S v1.0.0, corrected to the DFT points so far, 3 runs (81 atoms): 115 to 203 s each on 8 vCPUs (AMD EPYC, Intel Xeon).", "PBEsol points that settle a minimum, and its search for lower states, in the DFT code, 2 runs (81 atoms): 76 to 105 s each on one H100.", "PBEsol points that settle a saddle, and its search for lower states, in the DFT code, 2 runs (81 atoms): 44 s each on one H100.", "PBEsol single point of a clean slab, with the search for lower states, in the DFT code (80 atoms): 264 s on 16 vCPUs (AMD EPYC).", "PBEsol states of a free atom in the DFT code (1 atoms): 10 s on 8 vCPUs (AMD EPYC).", "PBEsol single points for the adatom's vibrations in the DFT code, 2 runs (81 atoms): 41 to 43 s each on one H100.", "r²SCAN+rVV10 single point of a clean slab, with the search for lower states, in the DFT code (80 atoms): 746 s on 16 vCPUs (Intel Xeon).", "r²SCAN+rVV10 states of a free atom in the DFT code (1 atoms): 31 s on 8 vCPUs (AMD EPYC).", "r²SCAN+rVV10 points that settle a minimum, and its search for lower states, in the DFT code (81 atoms): 54 s on one H100.", "r²SCAN+rVV10 points that settle a saddle, and its search for lower states, in the DFT code, 2 runs (81 atoms): 61 to 62 s each on one H100.", "RPBE relaxation of a bulk metal in the DFT code (1 atoms): 12 s on 8 vCPUs (AMD EPYC).", "RPBE relaxation of a clean slab, 2 runs (80 atoms): 61 to 484 s each on 16 vCPUs (AMD EPYC).", "RPBE single point of a clean slab, with the search for lower states, in the DFT code (80 atoms): 442 s on 16 vCPUs (AMD EPYC).", "RPBE states of a free atom in the DFT code (1 atoms): 10 s on 8 vCPUs (AMD EPYC).", "RPBE points that settle a minimum, and its search for lower states, in the DFT code (81 atoms): 39 s on one H100.", "RPBE points that settle a saddle, and its search for lower states, in the DFT code, 2 runs (81 atoms): 44 to 57 s each on one H100."]}